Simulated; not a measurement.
{"formula": "Cs2AgSbCl6", "space_group": "Fm-3m", "property": "surface energy and band edges", "of": {"face": "(1 1 1)", "termination": "half a plane of Ag, with CsCl3 at 1.54 Å beneath it as cut"}, "method": {"name": "r²SCAN+rVV10 on a slab, with HSE06 for the band edges that are marked so", "program": "dft", "known_error": "In our tests on ten faces, ionisation energies were on average 0.4 eV off in HSE06 and 0.8 in r²SCAN, and up to 1.1 and 1.7 too low (MgO), and seven faces' affinities 0.3 and 0.4 eV off on average, and up to 0.9 and 1.2; the surface energy is untested."}, "notes": ["The cut leaves half of one plane on each side, and a face that ends in a whole plane can have very different values.", "The cut breaks 12.3 Cs–Cl (3.75 Å) and 6.1 Ag–Cl (2.67 Å) bonds per nm², for the two new faces together.", "The slab is bare and stoichiometric. A learned potential (PET-OMat) chose its cut and starting positions, from which r²SCAN+rVV10 relaxed it, with its middle held. A reconstruction may have been missed.", "The values leave out spin–orbit coupling.", "The remaining notes are on the crystal's structure and ground state.", "r²SCAN+rVV10 puts Cu's and Ag's filled d levels too high, so such a compound's gap is typically 1 to 2 eV too narrow, and can close."], "caution": "Some of these results are doubtful; see the notes after them.", "values": {"surface_energy_J_per_m2": 0.27, "ionisation_energy_eV": 4.99, "electron_affinity_eV": 3.43, "ionisation_energy_hse06_eV": 5.4, "electron_affinity_hse06_eV": 3.25, "gap_at_face_eV": 1.56, "tensile_surface_stress_averaged_over_directions_N_per_m": 0.1, "outer_atoms_move_out_from_slab_middle_A": {"Ag": -1.11}}, "structure": {"cell": {"a": 10.616}, "sites": [["Cs", "8c", 0.25, 0.25, 0.25], ["Ag", "4a", 0, 0, 0], ["Sb", "4b", 0.5, 0.5, 0.5], ["Cl", "24e", 0.2512, 0, 0]], "relaxed_in": "r²SCAN+rVV10", "starting_structure": "a measured one from the Crystallography Open Database", "slab": {"atoms": 80, "thickness_A": 24.5, "surface_cell": {"a": 7.51, "b": 13.0, "gamma": 90.0}}}, "ground_state": {"method": "r²SCAN+rVV10", "program": "dft", "energy_above_hull_meV_per_atom": 0, "magnetic_order": "none"}, "notes_on_the_results": {"notes": ["Relaxing moves Ag atoms by up to 1.2 Å, so the values are of a face that has rearranged, and may no longer end as it was cut."]}, "run_times": {"this_property": ["The learned potential PET-OMat, first guess at the structure, which DFT may not use (10 atoms): 7 s on 4 vCPUs (Intel Xeon).", "The learned potential PET-OMat, screening and relaxations of candidate slabs, 3 runs (at most 128 atoms): from 37 s (1 face) to 4.8 min (8 faces) on 16 vCPUs, summing to 6.7 min.", "r²SCAN+rVV10 relaxation in a fixed cell, 10 runs (cell with vacuum): from 16 s (40 atoms, 9 k-points, 2 steps) to 63 s (80 atoms, 6 k-points, 4 steps) on 16 vCPUs (AMD EPYC), summing to 5.5 min.", "r²SCAN+rVV10 single point, 10 runs (cell with vacuum): from 14 s (40 atoms, 9 k-points) to 38 s (80 atoms, 6 k-points) on 16 vCPUs (AMD EPYC), summing to 3.2 min.", "r²SCAN+rVV10 single point, 9 runs: from 8 s (10 atoms, 45 k-points) to 41 s (30 atoms, 6 k-points, cell with vacuum) on 4 vCPUs (AMD EPYC), summing to 4.0 min.", "r²SCAN+rVV10 single point with band energies, 5 runs (cell with vacuum): from 27 s (40 atoms, 9 k-points, bands at 10 k-points) to 86 s (80 atoms, 6 k-points, bands at 14 k-points) on 16 vCPUs (AMD EPYC), summing to 3.9 min.", "r²SCAN+rVV10 single point with band energies (10 atoms, 3×3×3 k-mesh, bands at 1 k-point): 6 s on 4 vCPUs (AMD EPYC).", "HSE06 single point with band energies (10 atoms, 3×3×3 k-mesh, bands at 3 k-points): 12 s on 16 vCPUs (AMD EPYC).", "HSE06 single point, 5 runs (cell with vacuum): from 33 s (30 atoms, 4 k-points) to 86 s (60 atoms, 2 k-points) on 16 vCPUs (AMD EPYC), summing to 4.5 min.", "Together these used 6.7 vCPU-hours.", "These runs were for 5 cuts of its faces together."]}}